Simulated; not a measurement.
{"material": "amorphous Al₀.₈Ta₀.₂O₁.₇ on GaN", "family": "amorphous insulators on GaN and silicon carbide", "design": {"channel": "GaN", "host": "Al", "guest": "Ta", "share": 0.2, "nitrogen": 0}, "what": "one periodic stack of amorphous Al₀.₈Ta₀.₂O₁.₇ and GaN(0001), with two interfaces", "formula": "Al37Ga120Ta9H18N120O87", "method": "Quenched from the melt with the learned potential PET-MAD, and partly relaxed in r²SCAN with the channel's inner planes held. The barriers use this stack's line-up, HSE06 edges for the channel, and dielectric-dependent PBE0 edges for the vibrating glass. The channel is two mirrored halves, whose backs are capped with hydrogen and face each other across a gap.", "check_against_measurements": {"summary": "Barriers for holes were compared with 18 photoemission values from three groups, mostly of simple oxides on GaN. A change of insulator within one group's values was 0.63 eV off, against 1.03 eV for predicting no change, but among the metal oxides alone it was hardly better than predicting no change. Barriers for electrons failed the same check (1.6 eV off, no better than no change), and oxynitrides, the interface's own dipole and the other properties are unchecked.", "properties": {"barrier for holes": {"bar": "missed, with an error in a change of 0.63 eV, where 0.5 was allowed and predicting no change gives 1.03", "least_change_taken_as_resolved": "0.65 eV"}}, "failed": {"barrier for electrons": "an error in a change of 1.63 eV, against a bar of 0.50 and 1.60 for predicting no change"}}, "known_limit": "Against 12 measured cases on GaN and SiC, ten of this method's conduction edges were within about 0.8 eV, as often high as low. MgO's was about 3 eV too low, and that of an oxide of Al and Ti 1.5 eV too high. So a change in the barrier for electrons between insulators was no better than predicting none.", "caveats": ["By our own rule, a cell is partly crystallised if its cations' strongest Bragg peak is over half a perfect crystal's. Glassy ones have 0.15 to 0.4 of it, and some lie between.", "The hybrid's gaps of these glasses can miss those of real films by about 2 eV either way. Silica's is 9.9 eV against a measured 8.9 (Afanas'ev and Stesmans, 2000), and MgO's barriers on GaN are 2.3 eV for holes and 0.1 for electrons, against a measured 1.2 and 2.8 (Supardan and colleagues, 2019)."], "against_photoemission": "This very pair wasn't compared. In the check's Al₂O₃ on GaN, the insulator's conduction edge over the channel's valence edge is 0.13 eV above the median of 3 series of measurements (whose values span 0.8 eV), and the barrier for holes is within 0.1 eV of the median of 2 series of measurements (whose values span 0.8 eV). This design may miss by another amount.", "quench_ps": 13.8, "partly_crystallised": false, "strongest_bragg_peak_of_the_cations": 0.191, "barriers_ev": {"electrons": 2.4, "holes": 1.541}, "r2scan_gap_at_one_k_point_ev": 2.359, "largest_force_left_ev_angstrom": 0.059, "structure_from_learned_potential": {"lattice_angstrom": [[9.567, 5.524, 0.0], [-9.567, 5.524, 0.0], [0.0, 0.0, 45.887]], "sites_fractional": [["Ga", 0.0058, 0.4963, 0.6119], ["Ga", 0.1762, 0.8337, 0.6138], ["Ga", 0.0009, 0.9907, 0.6123], ["Ga", 0.1682, 0.3272, 0.6102], ["Ga", 0.3338, 0.6668, 0.6105], ["Ga", 0.3353, 0.1625, 0.6112], ["Ga", 0.4973, 0.4985, 0.612], ["Ga", 0.6631, 0.8249, 0.6136], ["Ga", 0.5077, 0.9986, 0.6084], ["Ga", 0.6734, 0.3312, 0.6098], ["Ga", 0.8345, 0.6622, 0.613], ["Ga", 0.8377, 0.1637, 0.609], ["N", 0.1691, 0.6678, 0.5977], ["N", 0.3392, 0.9999, 0.5972], ["N", 0.1664, 0.1586, 0.5974], ["N", 0.3315, 0.498, 0.5971], ["N", 0.5045, 0.83, 0.5964], ["N", 0.5028, 0.3329, 0.5989], ["N", 0.666, 0.6618, 0.5982], ["N", 0.8323, 0.9913, 0.5988], ["N", 0.6719, 0.1658, 0.5956], ["N", 0.8392, 0.4995, 0.5976], ["N", 0.0052, 0.8263, 0.5983], ["N", 0.0036, 0.3282, 0.5959], ["Ga", 0.1668, 0.6674, 0.5552], ["Ga", 0.3332, 0.9995, 0.5548], ["Ga", 0.166, 0.1652, 0.5549], ["Ga", 0.333, 0.5, 0.5547], ["Ga", 0.5012, 0.8325, 0.5544], ["Ga", 0.5002, 0.3336, 0.5553], ["Ga", 0.6667, 0.6663, 0.5555], ["Ga", 0.8329, 0.9979, 0.5554], ["Ga", 0.6674, 0.1668, 0.5538], ["Ga", 0.8349, 0.5009, 0.5551], ["Ga", 0.001, 0.8318, 0.5556], ["Ga", 0.0007, 0.3333, 0.5542], ["N", 0.0, 0.5, 0.5409], ["N", 0.1667, 0.8333, 0.5409], ["N", 0.0, 0.0, 0.5409], ["N", 0.1667, 0.3333, 0.5409], ["N", 0.3333, 0.6667, 0.5409], ["N", 0.3333, 0.1667, 0.5409], ["N", 0.5, 0.5, 0.5409], ["N", 0.6667, 0.8333, 0.5409], ["N", 0.5, 0.0, 0.5409], ["N", 0.6667, 0.3333, 0.5409], ["N", 0.8333, 0.6667, 0.5409], ["N", 0.8333, 0.1667, 0.5409], ["Ga", 0.0, 0.5, 0.4983], ["Ga", 0.1667, 0.8333, 0.4983], ["Ga", 0.0, 0.0, 0.4983], ["Ga", 0.1667, 0.3333, 0.4983], ["Ga", 0.3333, 0.6667, 0.4983], ["Ga", 0.3333, 0.1667, 0.4983], ["Ga", 0.5, 0.5, 0.4983], ["Ga", 0.6667, 0.8333, 0.4983], ["Ga", 0.5, 0.0, 0.4983], ["Ga", 0.6667, 0.3333, 0.4983], ["Ga", 0.8333, 0.6667, 0.4983], ["Ga", 0.8333, 0.1667, 0.4983], ["N", 0.1667, 0.6667, 0.4843], ["N", 0.3333, 1.0, 0.4843], ["N", 0.1667, 0.1667, 0.4843], ["N", 0.3333, 0.5, 0.4843], ["N", 0.5, 0.8333, 0.4843], ["N", 0.5, 0.3333, 0.4843], ["N", 0.6667, 0.6667, 0.4843], ["N", 0.8333, 1.0, 0.4843], ["N", 0.6667, 0.1667, 0.4843], ["N", 0.8333, 0.5, 0.4843], ["N", 0.0, 0.8333, 0.4843], ["N", 1.0, 0.3333, 0.4843], ["Ga", 0.1667, 0.6667, 0.4417], ["Ga", 0.3333, 1.0, 0.4417], ["Ga", 0.1667, 0.1667, 0.4417], ["Ga", 0.3333, 0.5, 0.4417], ["Ga", 0.5, 0.8333, 0.4417], ["Ga", 0.5, 0.3333, 0.4417], ["Ga", 0.6667, 0.6667, 0.4417], ["Ga", 0.8333, 1.0, 0.4417], ["Ga", 0.6667, 0.1667, 0.4417], ["Ga", 0.8333, 0.5, 0.4417], ["Ga", 0.0, 0.8333, 0.4417], ["Ga", 1.0, 0.3333, 0.4417], ["N", 0.0, 0.5, 0.4277], ["N", 0.1667, 0.8333, 0.4277], ["N", 0.0, 0.0, 0.4277], ["N", 0.1667, 0.3333, 0.4277], ["N", 0.3333, 0.6667, 0.4277], ["N", 0.3333, 0.1667, 0.4277], ["N", 0.5, 0.5, 0.4277], ["N", 0.6667, 0.8333, 0.4277], ["N", 0.5, 0.0, 0.4277], ["N", 0.6667, 0.3333, 0.4277], ["N", 0.8333, 0.6667, 0.4277], ["N", 0.8333, 0.1667, 0.4277], ["Ga", 0.0, 0.5, 0.3851], ["Ga", 0.1667, 0.8333, 0.3851], ["Ga", 0.0, 0.0, 0.3851], ["Ga", 0.1667, 0.3333, 0.3851], ["Ga", 0.3333, 0.6667, 0.3851], ["Ga", 0.3333, 0.1667, 0.3851], ["Ga", 0.5, 0.5, 0.3851], ["Ga", 0.6667, 0.8333, 0.3851], ["Ga", 0.5, 0.0, 0.3851], ["Ga", 0.6667, 0.3333, 0.3851], ["Ga", 0.8333, 0.6667, 0.3851], ["Ga", 0.8333, 0.1667, 0.3851], ["N", 0.1667, 0.6667, 0.3711], ["N", 0.3333, 1.0, 0.3711], ["N", 0.1667, 0.1667, 0.3711], ["N", 0.3333, 0.5, 0.3711], ["N", 0.5, 0.8333, 0.3711], ["N", 0.5, 0.3333, 0.3711], ["N", 0.6667, 0.6667, 0.3711], ["N", 0.8333, 1.0, 0.3711], ["N", 0.6667, 0.1667, 0.3711], ["N", 0.8333, 0.5, 0.3711], ["N", 0.0, 0.8333, 0.3711], ["N", 1.0, 0.3333, 0.3711], ["H", 0.3333, 1.0, 0.3489], ["H", 0.1667, 0.1667, 0.3489], ["H", 0.3333, 0.5, 0.3489], ["H", 0.5, 0.8333, 0.3489], ["H", 0.6667, 0.6667, 0.3489], ["H", 0.6667, 0.1667, 0.3489], ["H", 0.8333, 0.5, 0.3489], ["H", 0.0, 0.8333, 0.3489], ["H", 1.0, 0.3333, 0.3489], ["Ga", 0.0007, 0.5032, 0.001], ["Ga", 0.1718, 0.8413, 0.9982], ["Ga", 0.0044, 0.0026, 0.0001], ["Ga", 0.1715, 0.3396, 0.999], ["Ga", 0.3307, 0.6753, 0.999], ["Ga", 0.3396, 0.1723, 0.9999], ["Ga", 0.505, 0.5015, 0.0018], ["Ga", 0.6604, 0.8295, 0.9992], ["Ga", 0.5081, 0.0062, 0.0035], ["Ga", 0.6694, 0.335, 0.0013], ["Ga", 0.8335, 0.6801, 0.9964], ["Ga", 0.8415, 0.169, 0.0032], ["N", 0.1646, 0.6722, 0.0138], ["N", 0.3379, 0.0045, 0.0138], ["N", 0.1709, 0.172, 0.0136], ["N", 0.3369, 0.5077, 0.0122], ["N", 0.4989, 0.8343, 0.0153], ["N", 0.5029, 0.3338, 0.0154], ["N", 0.6691, 0.6701, 0.0144], ["N", 0.833, 0.9955, 0.0135], ["N", 0.6756, 0.1732, 0.016], ["N", 0.8339, 0.5094, 0.0116], ["N", 0.0027, 0.8355, 0.0128], ["N", 0.0068, 0.3395, 0.0148], ["Ga", 0.167, 0.6681, 0.0563], ["Ga", 0.3333, 0.0003, 0.0565], ["Ga", 0.1674, 0.1676, 0.0562], ["Ga", 0.3336, 0.5013, 0.0558], ["Ga", 0.4999, 0.8326, 0.057], ["Ga", 0.5, 0.3328, 0.0572], ["Ga", 0.668, 0.6676, 0.0565], ["Ga", 0.8328, 0.9981, 0.0564], ["Ga", 0.6679, 0.1678, 0.0577], ["Ga", 0.8333, 0.5022, 0.0557], ["Ga", 0.0, 0.8328, 0.0558], ["Ga", 0.0017, 0.3346, 0.0571], ["N", 0.0, 0.5, 0.0705], ["N", 0.1667, 0.8333, 0.0705], ["N", 0.0, 0.0, 0.0705], ["N", 0.1667, 0.3333, 0.0705], ["N", 0.3333, 0.6667, 0.0705], ["N", 0.3333, 0.1667, 0.0705], ["N", 0.5, 0.5, 0.0705], ["N", 0.6667, 0.8333, 0.0705], ["N", 0.5, 0.0, 0.0705], ["N", 0.6667, 0.3333, 0.0705], ["N", 0.8333, 0.6667, 0.0705], ["N", 0.8333, 0.1667, 0.0705], ["Ga", 0.0, 0.5, 0.1132], ["Ga", 0.1667, 0.8333, 0.1132], ["Ga", 0.0, 0.0, 0.1132], ["Ga", 0.1667, 0.3333, 0.1132], ["Ga", 0.3333, 0.6667, 0.1132], ["Ga", 0.3333, 0.1667, 0.1132], ["Ga", 0.5, 0.5, 0.1132], ["Ga", 0.6667, 0.8333, 0.1132], ["Ga", 0.5, 0.0, 0.1132], ["Ga", 0.6667, 0.3333, 0.1132], ["Ga", 0.8333, 0.6667, 0.1132], ["Ga", 0.8333, 0.1667, 0.1132], ["N", 0.1667, 0.6667, 0.1272], ["N", 0.3333, 1.0, 0.1272], ["N", 0.1667, 0.1667, 0.1272], ["N", 0.3333, 0.5, 0.1272], ["N", 0.5, 0.8333, 0.1272], ["N", 0.5, 0.3333, 0.1272], ["N", 0.6667, 0.6667, 0.1272], ["N", 0.8333, 1.0, 0.1272], ["N", 0.6667, 0.1667, 0.1272], ["N", 0.8333, 0.5, 0.1272], ["N", 0.0, 0.8333, 0.1272], ["N", 1.0, 0.3333, 0.1272], ["Ga", 0.1667, 0.6667, 0.1698], ["Ga", 0.3333, 1.0, 0.1698], ["Ga", 0.1667, 0.1667, 0.1698], ["Ga", 0.3333, 0.5, 0.1698], ["Ga", 0.5, 0.8333, 0.1698], ["Ga", 0.5, 0.3333, 0.1698], ["Ga", 0.6667, 0.6667, 0.1698], ["Ga", 0.8333, 1.0, 0.1698], ["Ga", 0.6667, 0.1667, 0.1698], ["Ga", 0.8333, 0.5, 0.1698], ["Ga", 0.0, 0.8333, 0.1698], ["Ga", 1.0, 0.3333, 0.1698], ["N", 0.0, 0.5, 0.1837], ["N", 0.1667, 0.8333, 0.1837], ["N", 0.0, 0.0, 0.1837], ["N", 0.1667, 0.3333, 0.1837], ["N", 0.3333, 0.6667, 0.1837], ["N", 0.3333, 0.1667, 0.1837], ["N", 0.5, 0.5, 0.1837], ["N", 0.6667, 0.8333, 0.1837], ["N", 0.5, 0.0, 0.1837], ["N", 0.6667, 0.3333, 0.1837], ["N", 0.8333, 0.6667, 0.1837], ["N", 0.8333, 0.1667, 0.1837], ["Ga", 0.0, 0.5, 0.2264], ["Ga", 0.1667, 0.8333, 0.2264], ["Ga", 0.0, 0.0, 0.2264], ["Ga", 0.1667, 0.3333, 0.2264], ["Ga", 0.3333, 0.6667, 0.2264], ["Ga", 0.3333, 0.1667, 0.2264], ["Ga", 0.5, 0.5, 0.2264], ["Ga", 0.6667, 0.8333, 0.2264], ["Ga", 0.5, 0.0, 0.2264], ["Ga", 0.6667, 0.3333, 0.2264], ["Ga", 0.8333, 0.6667, 0.2264], ["Ga", 0.8333, 0.1667, 0.2264], ["N", 0.1667, 0.6667, 0.2403], ["N", 0.3333, 1.0, 0.2403], ["N", 0.1667, 0.1667, 0.2403], ["N", 0.3333, 0.5, 0.2403], ["N", 0.5, 0.8333, 0.2403], ["N", 0.5, 0.3333, 0.2403], ["N", 0.6667, 0.6667, 0.2403], ["N", 0.8333, 1.0, 0.2403], ["N", 0.6667, 0.1667, 0.2403], ["N", 0.8333, 0.5, 0.2403], ["N", 0.0, 0.8333, 0.2403], ["N", 1.0, 0.3333, 0.2403], ["H", 0.3333, 1.0, 0.2626], ["H", 0.1667, 0.1667, 0.2626], ["H", 0.3333, 0.5, 0.2626], ["H", 0.5, 0.8333, 0.2626], ["H", 0.6667, 0.6667, 0.2626], ["H", 0.6667, 0.1667, 0.2626], ["H", 0.8333, 0.5, 0.2626], ["H", 0.0, 0.8333, 0.2626], ["H", 1.0, 0.3333, 0.2626], ["Al", 0.4941, 0.7917, 0.7395], ["Al", 0.7987, 0.2163, 0.771], ["Al", 0.5062, 0.06, 0.9004], ["O", 0.7514, 0.7391, 0.8502], ["O", 0.4335, 0.4826, 0.6513], ["O", 0.0248, 0.1685, 0.8048], ["O", 0.6841, 0.4303, 0.7415], ["O", 0.7163, 0.6924, 0.7781], ["O", 0.2111, 0.932, 0.7825], ["O", 0.6513, 0.2884, 0.9615], ["O", 0.8587, 0.016, 0.9197], ["O", 0.5425, 0.6003, 0.7084], ["O", 0.1457, 0.391, 0.7519], ["Al", 0.5279, 0.3271, 0.9415], ["Al", 0.4021, 0.8719, 0.6696], ["Al", 0.4926, 0.8414, 0.9482], ["Al", 0.84, 0.1346, 0.8975], ["O", 0.9411, 0.6383, 0.8673], ["O", 0.8859, 0.1474, 0.7508], ["O", 0.5101, 0.2161, 0.9097], ["Ta", 0.4017, 0.0029, 0.7834], ["O", 0.9529, 0.9421, 0.7641], ["Al", 0.7981, 0.5104, 0.8902], ["O", 0.5598, 0.8405, 0.8643], ["Al", 0.6491, 0.6067, 0.9384], ["O", 0.1882, 0.3678, 0.8554], ["O", 0.5409, 0.4881, 0.8189], ["O", 0.0813, 0.5755, 0.7279], ["Al", 0.2657, 0.0432, 0.8691], ["O", 0.1637, 0.8549, 0.8567], ["O", 0.9845, 0.2765, 0.9158], ["O", 0.4349, 0.3954, 0.9148], ["O", 0.7946, 0.5028, 0.8082], ["O", 0.4096, 0.008, 0.6926], ["Al", 0.1206, 0.6913, 0.8707], ["Al", 0.2689, 0.16, 0.7276], ["Ta", 0.4402, 0.6275, 0.6797], ["O", 0.2628, 0.51, 0.6937], ["O", 0.9054, 0.4409, 0.9015], ["O", 0.1694, 0.0273, 0.7036], ["O", 0.4477, 0.5505, 0.8642], ["Al", 0.5519, 0.2914, 0.7634], ["O", 0.3665, 0.2448, 0.8594], ["O", 0.5388, 0.4782, 0.9637], ["O", 0.6727, 0.8743, 0.7422], ["O", 0.5491, 0.0072, 0.6481], ["Al", 0.7392, 0.4744, 0.6712], ["O", 0.8118, 0.7304, 0.9568], ["O", 0.6522, 0.7827, 0.655], ["O", 0.4021, 0.6281, 0.7578], ["O", 0.5754, 0.3928, 0.6854], ["Al", 0.8926, 0.4246, 0.8058], ["Al", 0.2649, 0.0139, 0.676], ["O", 0.0977, 0.03, 0.8573], ["O", 0.1406, 0.6758, 0.9097], ["O", 0.2905, 0.4066, 0.8062], ["O", 0.9771, 0.9305, 0.6507], ["O", 0.1551, 0.2932, 0.6511], ["O", 0.9866, 0.2969, 0.7005], ["O", 0.8479, 0.0014, 0.6926], ["O", 0.4266, 0.0135, 0.866], ["O", 0.4258, 0.9053, 0.813], ["Al", 0.8396, 0.8521, 0.9264], ["O", 0.4274, 0.8918, 0.9176], ["O", 0.3213, 0.7275, 0.9605], ["O", 0.9575, 0.7041, 0.7578], ["O", 0.3731, 0.7162, 0.6493], ["O", 0.7056, 0.3217, 0.6493], ["O", 0.2418, 0.8721, 0.6528], ["Al", 0.0055, 0.1586, 0.9414], ["Al", 0.8433, 0.13, 0.713], ["Ta", 0.3193, 0.4373, 0.7673], ["O", 0.8297, 0.2405, 0.8086], ["O", 0.8636, 0.5173, 0.6975], ["Al", 0.0153, 0.3215, 0.6626], ["O", 0.1973, 0.1976, 0.7577], ["Ta", 0.9724, 0.8402, 0.8584], ["O", 0.0276, 0.0212, 0.9599], ["O", 0.5599, 0.0097, 0.9646], ["O", 0.4721, 0.1883, 0.7955], ["O", 0.8546, 0.1749, 0.9631], ["O", 0.3541, 0.1865, 0.9593], ["O", 0.4416, 0.9189, 0.7486], ["O", 0.9458, 0.7932, 0.8155], ["O", 0.2717, 0.6821, 0.8599], ["O", 0.3199, 0.1641, 0.6519], ["O", 0.6042, 0.7835, 0.9605], ["Al", 0.6065, 0.7164, 0.8725], ["O", 0.1609, 0.3362, 0.9583], ["O", 0.2395, 0.4922, 0.9093], ["Al", 0.1217, 0.4503, 0.7187], ["Ta", 0.0114, 0.2751, 0.8339], ["O", 0.0404, 0.4775, 0.6492], ["Al", 0.5037, 0.3377, 0.8849], ["Al", 0.3171, 0.3113, 0.6681], ["O", 0.0076, 0.4986, 0.9608], ["Al", 0.5219, 0.0751, 0.7241], ["O", 0.6309, 0.1654, 0.7587], ["Al", 0.1968, 0.054, 0.9396], ["Al", 0.4265, 0.8617, 0.8504], ["Al", 0.6863, 0.1626, 0.6639], ["Al", 0.3773, 0.3939, 0.8383], ["O", 0.8911, 0.4038, 0.7665], ["O", 0.8842, 0.1591, 0.8613], ["O", 0.8264, 0.7628, 0.7129], ["O", 0.6653, 0.7232, 0.9095], ["Al", 0.7864, 0.8119, 0.7481], ["O", 0.4568, 0.7937, 0.6998], ["O", 0.847, 0.1824, 0.6497], ["Ta", 0.0544, 0.4736, 0.9243], ["O", 0.6586, 0.4364, 0.8666], ["O", 0.7982, 0.6375, 0.6525], ["Ta", 0.7244, 0.6214, 0.8139], ["Ta", 0.8264, 0.8386, 0.6767], ["Al", 0.2503, 0.8351, 0.9291], ["Al", 0.6995, 0.1649, 0.9497], ["O", 0.6866, 0.1342, 0.7024], ["O", 0.1589, 0.1742, 0.9194], ["Al", 0.2857, 0.5359, 0.8719], ["O", 0.1838, 0.8885, 0.9586], ["O", 0.3377, 0.315, 0.706], ["Al", 0.0277, 0.8483, 0.7811], ["O", 0.0308, 0.4591, 0.8289], ["O", 0.7002, 0.4931, 0.9225], ["O", 0.4642, 0.399, 0.7558], ["O", 0.4229, 0.1531, 0.739], ["O", 0.2487, 0.9856, 0.9086], ["Al", 0.5364, 0.4387, 0.7183], ["Ta", 0.9014, 0.5416, 0.7371], ["Al", 0.2661, 0.3537, 0.9254], ["O", 0.686, 0.1247, 0.9113], ["O", 0.9394, 0.8358, 0.899], ["Al", 0.0228, 0.1247, 0.768]]}, "structure_after_r2scan": {"lattice_angstrom": [[9.567, 5.524, 0.0], [-9.567, 5.524, 0.0], [0.0, 0.0, 45.887]], "sites_fractional": [["Ga", 0.0027, 0.4956, 0.6121], ["Ga", 0.1712, 0.8318, 0.6134], ["Ga", 0.9973, 0.9898, 0.6126], ["Ga", 0.1638, 0.3257, 0.6106], ["Ga", 0.3312, 0.6662, 0.6102], ["Ga", 0.3316, 0.1608, 0.6113], ["Ga", 0.4929, 0.4981, 0.6123], ["Ga", 0.6609, 0.8249, 0.6134], ["Ga", 0.5038, 0.9973, 0.6085], ["Ga", 0.6696, 0.3304, 0.6099], ["Ga", 0.8299, 0.6607, 0.6132], ["Ga", 0.8336, 0.1626, 0.6092], ["N", 0.1659, 0.6664, 0.5976], ["N", 0.3357, 0.9986, 0.5972], ["N", 0.1634, 0.1578, 0.5975], ["N", 0.3278, 0.4967, 0.5971], ["N", 0.502, 0.8296, 0.5964], ["N", 0.499, 0.3324, 0.599], ["N", 0.6622, 0.6608, 0.5982], ["N", 0.8301, 0.9915, 0.5988], ["N", 0.6684, 0.1649, 0.5958], ["N", 0.8359, 0.4985, 0.5978], ["N", 0.0009, 0.8253, 0.5985], ["N", 0.0001, 0.3271, 0.5961], ["Ga", 0.1662, 0.6671, 0.5552], ["Ga", 0.3329, 0.9995, 0.5548], ["Ga", 0.1656, 0.1651, 0.555], ["Ga", 0.3325, 0.4997, 0.5547], ["Ga", 0.501, 0.8326, 0.5544], ["Ga", 0.4997, 0.3337, 0.5554], ["Ga", 0.6662, 0.6661, 0.5555], ["Ga", 0.8328, 0.9981, 0.5555], ["Ga", 0.6671, 0.1668, 0.5539], ["Ga", 0.8347, 0.5009, 0.5553], ["Ga", 0.0004, 0.8317, 0.5557], ["Ga", 0.0004, 0.3332, 0.5544], ["N", 0.0, 0.5, 0.5409], ["N", 0.1667, 0.8333, 0.5409], ["N", 0.0, 0.0, 0.5409], ["N", 0.1667, 0.3333, 0.5409], ["N", 0.3333, 0.6667, 0.5409], ["N", 0.3333, 0.1667, 0.5409], ["N", 0.5, 0.5, 0.5409], ["N", 0.6667, 0.8333, 0.5409], ["N", 0.5, 0.0, 0.5409], ["N", 0.6667, 0.3333, 0.5409], ["N", 0.8333, 0.6667, 0.5409], ["N", 0.8333, 0.1667, 0.5409], ["Ga", 0.0, 0.5, 0.4983], ["Ga", 0.1667, 0.8333, 0.4983], ["Ga", 0.0, 0.0, 0.4983], ["Ga", 0.1667, 0.3333, 0.4983], ["Ga", 0.3333, 0.6667, 0.4983], ["Ga", 0.3333, 0.1667, 0.4983], ["Ga", 0.5, 0.5, 0.4983], ["Ga", 0.6667, 0.8333, 0.4983], ["Ga", 0.5, 0.0, 0.4983], ["Ga", 0.6667, 0.3333, 0.4983], ["Ga", 0.8333, 0.6667, 0.4983], ["Ga", 0.8333, 0.1667, 0.4983], ["N", 0.1667, 0.6667, 0.4843], ["N", 0.3333, 1.0, 0.4843], ["N", 0.1667, 0.1667, 0.4843], ["N", 0.3333, 0.5, 0.4843], ["N", 0.5, 0.8333, 0.4843], ["N", 0.5, 0.3333, 0.4843], ["N", 0.6667, 0.6667, 0.4843], ["N", 0.8333, 1.0, 0.4843], ["N", 0.6667, 0.1667, 0.4843], ["N", 0.8333, 0.5, 0.4843], ["N", 0.0, 0.8333, 0.4843], ["N", 1.0, 0.3333, 0.4843], ["Ga", 0.1667, 0.6667, 0.4417], ["Ga", 0.3333, 1.0, 0.4417], ["Ga", 0.1667, 0.1667, 0.4417], ["Ga", 0.3333, 0.5, 0.4417], ["Ga", 0.5, 0.8333, 0.4417], ["Ga", 0.5, 0.3333, 0.4417], ["Ga", 0.6667, 0.6667, 0.4417], ["Ga", 0.8333, 1.0, 0.4417], ["Ga", 0.6667, 0.1667, 0.4417], ["Ga", 0.8333, 0.5, 0.4417], ["Ga", 0.0, 0.8333, 0.4417], ["Ga", 1.0, 0.3333, 0.4417], ["N", 0.0, 0.5, 0.4277], ["N", 0.1667, 0.8333, 0.4277], ["N", 0.0, 0.0, 0.4277], ["N", 0.1667, 0.3333, 0.4277], ["N", 0.3333, 0.6667, 0.4277], ["N", 0.3333, 0.1667, 0.4277], ["N", 0.5, 0.5, 0.4277], ["N", 0.6667, 0.8333, 0.4277], ["N", 0.5, 0.0, 0.4277], ["N", 0.6667, 0.3333, 0.4277], ["N", 0.8333, 0.6667, 0.4277], ["N", 0.8333, 0.1667, 0.4277], ["Ga", 0.0, 0.5, 0.3851], ["Ga", 0.1667, 0.8333, 0.3851], ["Ga", 0.0, 0.0, 0.3851], ["Ga", 0.1667, 0.3333, 0.3851], ["Ga", 0.3333, 0.6667, 0.3851], ["Ga", 0.3333, 0.1667, 0.3851], ["Ga", 0.5, 0.5, 0.3851], ["Ga", 0.6667, 0.8333, 0.3851], ["Ga", 0.5, 0.0, 0.3851], ["Ga", 0.6667, 0.3333, 0.3851], ["Ga", 0.8333, 0.6667, 0.3851], ["Ga", 0.8333, 0.1667, 0.3851], ["N", 0.1667, 0.6667, 0.3711], ["N", 0.3333, 1.0, 0.3711], ["N", 0.1667, 0.1667, 0.3711], ["N", 0.3333, 0.5, 0.3711], ["N", 0.5, 0.8333, 0.3711], ["N", 0.5, 0.3333, 0.3711], ["N", 0.6667, 0.6667, 0.3711], ["N", 0.8333, 1.0, 0.3711], ["N", 0.6667, 0.1667, 0.3711], ["N", 0.8333, 0.5, 0.3711], ["N", 0.0, 0.8333, 0.3711], ["N", 1.0, 0.3333, 0.3711], ["H", 0.3333, 1.0, 0.3489], ["H", 0.1667, 0.1667, 0.3489], ["H", 0.3333, 0.5, 0.3489], ["H", 0.5, 0.8333, 0.3489], ["H", 0.6667, 0.6667, 0.3489], ["H", 0.6667, 0.1667, 0.3489], ["H", 0.8333, 0.5, 0.3489], ["H", 0.0, 0.8333, 0.3489], ["H", 1.0, 0.3333, 0.3489], ["Ga", 0.9989, 0.5041, 0.0004], ["Ga", 0.1687, 0.8404, 0.9979], ["Ga", 0.0026, 0.0043, 0.0008], ["Ga", 0.1689, 0.3396, 0.9991], ["Ga", 0.3326, 0.6715, 0.9997], ["Ga", 0.3353, 0.1714, 0.0003], ["Ga", 0.5031, 0.5009, 0.0014], ["Ga", 0.6646, 0.8376, 0.9984], ["Ga", 0.5037, 0.0054, 0.0038], ["Ga", 0.6658, 0.3349, 0.0011], ["Ga", 0.8288, 0.6792, 0.9954], ["Ga", 0.8384, 0.1707, 0.0034], ["N", 0.1652, 0.6723, 0.0132], ["N", 0.334, 0.0038, 0.014], ["N", 0.169, 0.1729, 0.0141], ["N", 0.3356, 0.5044, 0.013], ["N", 0.5007, 0.8355, 0.0151], ["N", 0.5004, 0.3336, 0.0154], ["N", 0.6661, 0.6728, 0.0136], ["N", 0.8335, 0.9996, 0.0141], ["N", 0.672, 0.1731, 0.016], ["N", 0.8313, 0.5093, 0.0115], ["N", 0.9991, 0.8346, 0.0125], ["N", 0.0046, 0.3409, 0.0147], ["Ga", 0.1669, 0.6681, 0.056], ["Ga", 0.3326, 0.0002, 0.0566], ["Ga", 0.1672, 0.1679, 0.0564], ["Ga", 0.3334, 0.5005, 0.056], ["Ga", 0.5006, 0.8328, 0.0569], ["Ga", 0.4997, 0.3328, 0.0571], ["Ga", 0.6675, 0.6681, 0.056], ["Ga", 0.8327, 0.9986, 0.0566], ["Ga", 0.6675, 0.1678, 0.0577], ["Ga", 0.8329, 0.5023, 0.0554], ["Ga", 0.9993, 0.8324, 0.0556], ["Ga", 0.0016, 0.3349, 0.0569], ["N", 0.0, 0.5, 0.0705], ["N", 0.1667, 0.8333, 0.0705], ["N", 0.0, 0.0, 0.0705], ["N", 0.1667, 0.3333, 0.0705], ["N", 0.3333, 0.6667, 0.0705], ["N", 0.3333, 0.1667, 0.0705], ["N", 0.5, 0.5, 0.0705], ["N", 0.6667, 0.8333, 0.0705], ["N", 0.5, 0.0, 0.0705], ["N", 0.6667, 0.3333, 0.0705], ["N", 0.8333, 0.6667, 0.0705], ["N", 0.8333, 0.1667, 0.0705], ["Ga", 0.0, 0.5, 0.1132], ["Ga", 0.1667, 0.8333, 0.1132], ["Ga", 0.0, 0.0, 0.1132], ["Ga", 0.1667, 0.3333, 0.1132], ["Ga", 0.3333, 0.6667, 0.1132], ["Ga", 0.3333, 0.1667, 0.1132], ["Ga", 0.5, 0.5, 0.1132], ["Ga", 0.6667, 0.8333, 0.1132], ["Ga", 0.5, 0.0, 0.1132], ["Ga", 0.6667, 0.3333, 0.1132], ["Ga", 0.8333, 0.6667, 0.1132], ["Ga", 0.8333, 0.1667, 0.1132], ["N", 0.1667, 0.6667, 0.1272], ["N", 0.3333, 1.0, 0.1272], ["N", 0.1667, 0.1667, 0.1272], ["N", 0.3333, 0.5, 0.1272], ["N", 0.5, 0.8333, 0.1272], ["N", 0.5, 0.3333, 0.1272], ["N", 0.6667, 0.6667, 0.1272], ["N", 0.8333, 1.0, 0.1272], ["N", 0.6667, 0.1667, 0.1272], ["N", 0.8333, 0.5, 0.1272], ["N", 0.0, 0.8333, 0.1272], ["N", 1.0, 0.3333, 0.1272], ["Ga", 0.1667, 0.6667, 0.1698], ["Ga", 0.3333, 1.0, 0.1698], ["Ga", 0.1667, 0.1667, 0.1698], ["Ga", 0.3333, 0.5, 0.1698], ["Ga", 0.5, 0.8333, 0.1698], ["Ga", 0.5, 0.3333, 0.1698], ["Ga", 0.6667, 0.6667, 0.1698], ["Ga", 0.8333, 1.0, 0.1698], ["Ga", 0.6667, 0.1667, 0.1698], ["Ga", 0.8333, 0.5, 0.1698], ["Ga", 0.0, 0.8333, 0.1698], ["Ga", 1.0, 0.3333, 0.1698], ["N", 0.0, 0.5, 0.1837], ["N", 0.1667, 0.8333, 0.1837], ["N", 0.0, 0.0, 0.1837], ["N", 0.1667, 0.3333, 0.1837], ["N", 0.3333, 0.6667, 0.1837], ["N", 0.3333, 0.1667, 0.1837], ["N", 0.5, 0.5, 0.1837], ["N", 0.6667, 0.8333, 0.1837], ["N", 0.5, 0.0, 0.1837], ["N", 0.6667, 0.3333, 0.1837], ["N", 0.8333, 0.6667, 0.1837], ["N", 0.8333, 0.1667, 0.1837], ["Ga", 0.0, 0.5, 0.2264], ["Ga", 0.1667, 0.8333, 0.2264], ["Ga", 0.0, 0.0, 0.2264], ["Ga", 0.1667, 0.3333, 0.2264], ["Ga", 0.3333, 0.6667, 0.2264], ["Ga", 0.3333, 0.1667, 0.2264], ["Ga", 0.5, 0.5, 0.2264], ["Ga", 0.6667, 0.8333, 0.2264], ["Ga", 0.5, 0.0, 0.2264], ["Ga", 0.6667, 0.3333, 0.2264], ["Ga", 0.8333, 0.6667, 0.2264], ["Ga", 0.8333, 0.1667, 0.2264], ["N", 0.1667, 0.6667, 0.2403], ["N", 0.3333, 1.0, 0.2403], ["N", 0.1667, 0.1667, 0.2403], ["N", 0.3333, 0.5, 0.2403], ["N", 0.5, 0.8333, 0.2403], ["N", 0.5, 0.3333, 0.2403], ["N", 0.6667, 0.6667, 0.2403], ["N", 0.8333, 1.0, 0.2403], ["N", 0.6667, 0.1667, 0.2403], ["N", 0.8333, 0.5, 0.2403], ["N", 0.0, 0.8333, 0.2403], ["N", 1.0, 0.3333, 0.2403], ["H", 0.3333, 1.0, 0.2626], ["H", 0.1667, 0.1667, 0.2626], ["H", 0.3333, 0.5, 0.2626], ["H", 0.5, 0.8333, 0.2626], ["H", 0.6667, 0.6667, 0.2626], ["H", 0.6667, 0.1667, 0.2626], ["H", 0.8333, 0.5, 0.2626], ["H", 0.0, 0.8333, 0.2626], ["H", 1.0, 0.3333, 0.2626], ["Al", 0.4732, 0.7856, 0.7397], ["Al", 0.7772, 0.2113, 0.7707], ["Al", 0.4946, 0.0553, 0.8994], ["O", 0.7208, 0.7299, 0.8504], ["O", 0.4208, 0.4814, 0.6514], ["O", 0.0029, 0.1643, 0.8046], ["O", 0.6622, 0.4248, 0.7413], ["O", 0.6919, 0.6883, 0.7774], ["O", 0.1876, 0.9268, 0.7832], ["O", 0.6382, 0.2852, 0.9616], ["O", 0.8482, 0.0211, 0.9194], ["O", 0.5241, 0.5965, 0.7088], ["O", 0.1231, 0.3865, 0.7526], ["Al", 0.5086, 0.3146, 0.9415], ["Al", 0.3903, 0.8699, 0.6694], ["Al", 0.4894, 0.8454, 0.9475], ["Al", 0.8289, 0.1384, 0.8976], ["O", 0.9147, 0.636, 0.8669], ["O", 0.8657, 0.1432, 0.7508], ["O", 0.4877, 0.2036, 0.9099], ["Ta", 0.3784, 0.997, 0.7832], ["O", 0.9308, 0.9374, 0.7641], ["Al", 0.7803, 0.4941, 0.8877], ["O", 0.5318, 0.8329, 0.8658], ["Al", 0.6423, 0.5884, 0.9359], ["O", 0.1621, 0.3628, 0.8552], ["O", 0.521, 0.4829, 0.8192], ["O", 0.0611, 0.5734, 0.7289], ["Al", 0.2378, 0.0385, 0.8689], ["O", 0.1359, 0.8505, 0.858], ["O", 0.9706, 0.2788, 0.9166], ["O", 0.4226, 0.3895, 0.9145], ["O", 0.7735, 0.5012, 0.8076], ["O", 0.3937, 0.0027, 0.6928], ["Al", 0.0931, 0.6837, 0.8698], ["Al", 0.2486, 0.1545, 0.7274], ["Ta", 0.4175, 0.6191, 0.6805], ["O", 0.2413, 0.5049, 0.6947], ["O", 0.9046, 0.4435, 0.8974], ["O", 0.1526, 0.022, 0.7032], ["O", 0.4226, 0.5433, 0.8636], ["Al", 0.5298, 0.2851, 0.7634], ["O", 0.3424, 0.2377, 0.8594], ["O", 0.5309, 0.4734, 0.963], ["O", 0.6518, 0.8708, 0.7422], ["O", 0.5382, 0.006, 0.6484], ["Al", 0.7227, 0.4708, 0.6712], ["O", 0.7951, 0.7187, 0.9559], ["O", 0.6491, 0.788, 0.6546], ["O", 0.3808, 0.6213, 0.7577], ["O", 0.5572, 0.3911, 0.6849], ["Al", 0.8692, 0.4207, 0.8055], ["Al", 0.2492, 0.0076, 0.6759], ["O", 0.0699, 0.0247, 0.8583], ["O", 0.1246, 0.6796, 0.909], ["O", 0.2694, 0.4008, 0.8063], ["O", 0.971, 0.93, 0.6511], ["O", 0.1464, 0.2901, 0.6514], ["O", 0.9703, 0.2934, 0.7008], ["O", 0.8371, 0.999, 0.6932], ["O", 0.402, 0.0056, 0.8664], ["O", 0.4039, 0.8996, 0.813], ["Al", 0.7913, 0.8473, 0.929], ["O", 0.4083, 0.8921, 0.9186], ["O", 0.3387, 0.7034, 0.9607], ["O", 0.9368, 0.6993, 0.759], ["O", 0.3641, 0.7144, 0.6492], ["O", 0.6925, 0.3186, 0.6498], ["O", 0.2301, 0.8678, 0.6526], ["Al", 0.9934, 0.1601, 0.9414], ["Al", 0.827, 0.1262, 0.713], ["Ta", 0.2975, 0.4298, 0.7672], ["O", 0.8064, 0.2367, 0.8082], ["O", 0.8445, 0.5094, 0.6978], ["Al", 0.0065, 0.3186, 0.6631], ["O", 0.1759, 0.193, 0.7572], ["Ta", 0.9415, 0.835, 0.8602], ["O", 0.0201, 0.0275, 0.9608], ["O", 0.5419, 0.0103, 0.9645], ["O", 0.4481, 0.1817, 0.7954], ["O", 0.8428, 0.1745, 0.9634], ["O", 0.3394, 0.1837, 0.9596], ["O", 0.4201, 0.9123, 0.7486], ["O", 0.918, 0.7911, 0.8162], ["O", 0.2454, 0.6765, 0.8587], ["O", 0.3105, 0.1599, 0.652], ["O", 0.6444, 0.8398, 0.9575], ["Al", 0.5781, 0.7072, 0.873], ["O", 0.1542, 0.3394, 0.9586], ["O", 0.225, 0.4919, 0.9085], ["Al", 0.0998, 0.4468, 0.7196], ["Ta", 0.9871, 0.2713, 0.8334], ["O", 0.0313, 0.4743, 0.6496], ["Al", 0.4833, 0.3239, 0.8844], ["Al", 0.3108, 0.3079, 0.6681], ["O", 0.9961, 0.5009, 0.9601], ["Al", 0.5034, 0.0697, 0.7244], ["O", 0.6093, 0.1604, 0.7586], ["Al", 0.1798, 0.0572, 0.9399], ["Al", 0.4014, 0.8553, 0.8502], ["Al", 0.6758, 0.1607, 0.6641], ["Al", 0.3572, 0.3885, 0.8381], ["O", 0.8685, 0.3986, 0.7662], ["O", 0.8608, 0.1565, 0.8611], ["O", 0.8081, 0.7569, 0.7131], ["O", 0.627, 0.7045, 0.9106], ["Al", 0.7652, 0.808, 0.7477], ["O", 0.4395, 0.7883, 0.6998], ["O", 0.8373, 0.181, 0.6499], ["Ta", 0.045, 0.4773, 0.9235], ["O", 0.6373, 0.4119, 0.8655], ["O", 0.7874, 0.6342, 0.6525], ["Ta", 0.703, 0.6197, 0.8132], ["Ta", 0.8173, 0.8378, 0.6766], ["Al", 0.2305, 0.8452, 0.9256], ["Al", 0.6863, 0.1616, 0.9499], ["O", 0.6707, 0.1302, 0.7026], ["O", 0.1455, 0.1784, 0.9194], ["Al", 0.2618, 0.5316, 0.8705], ["O", 0.1773, 0.8866, 0.9585], ["O", 0.3206, 0.3105, 0.7061], ["Al", 0.0039, 0.8441, 0.782], ["O", 0.0054, 0.4555, 0.8292], ["O", 0.6904, 0.477, 0.9206], ["O", 0.4431, 0.3923, 0.7558], ["O", 0.4011, 0.146, 0.739], ["O", 0.2196, 0.9857, 0.9081], ["Al", 0.5182, 0.4348, 0.7183], ["Ta", 0.8803, 0.5387, 0.7373], ["Al", 0.2558, 0.3571, 0.9251], ["O", 0.6723, 0.1233, 0.9114], ["O", 0.8937, 0.8291, 0.8994], ["Al", 0.0017, 0.1201, 0.768]]}, "definitions": "The barrier for holes is the channel's valence edge less the insulator's, and that for electrons is the insulator's conduction edge less the channel's. By our own rule, the glass's valence edge passes over one filled level for every 20 anions, which in oxides usually puts it 0.2 to 0.7 eV under the highest, and with nitrogen can put it further. Its conduction edge passes over up to as many empty levels that are spread over fewer than ten atoms.", "run_times": ["r²SCAN and HSE06 on the channel's crystal (4 atoms): 11 s on 16 vCPUs (Intel Xeon).", "melt, quench and vibrations of the glass with PET-MAD, 6 runs (119 atoms): 1,177 to 2,408 s each on 4 vCPUs (AMD EPYC, Intel Xeon).", "r²SCAN relaxation of the glass in the DFT code, 6 runs (119 atoms): 113 to 443 s each on 16 vCPUs (AMD EPYC, Intel Xeon).", "levels of the glass in the DFT code, once with HSE06 and twice with dielectric-dependent PBE0, 6 runs (119 atoms): 193 to 352 s each on 16 vCPUs (AMD EPYC, Intel Xeon).", "melt and quench of the insulator on the channel with PET-MAD, 10 runs (301 atoms): 743 to 2,340 s each on 16 vCPUs (AMD EPYC, Intel Xeon).", "r²SCAN relaxation of the stack in the DFT code, 10 runs (391 atoms): 323 to 954 s each on 16 vCPUs (AMD EPYC, Intel Xeon)."]}